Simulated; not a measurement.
{"property": "adsorption energy", "adsorbate": "WCl6", "adsorbate_name": "tungsten hexachloride", "adsorbate_formula": "Cl6W", "surface": "bare Mo(110)", "series": ["Adsorption of compounds of W on bare Mo(110), changing the ligands", "Adsorption of WCl6 on the close-packed faces of bare metals, changing the metal", "Adsorption of WCl6 on the metals, nitrides and oxides that meet in selective deposition, changing the surface"], "definition": "The energy of the slab with one adsorbate, less those of the relaxed clean slab and the free adsorbate, so that a negative one means binding. It has no zero-point, thermal or spin–orbit term.", "method": "Plane-wave PAW DFT, with a dipole correction and Gaussian smearing of 0.2 eV, extrapolated to none. r²SCAN+rVV10 relaxed the slabs at a cutoff of 570 eV with a Γ-centred 3×3 mesh. rev-vdW-DF2 and vdW-DF2 each relaxed the lowest structure and its references again, with no search of its own (so a looser form may be lower in it) and with the slab scaled to its own lattice, at 510 eV (570 for vdW-DF2). The free adsorbate is in a box, at Γ with 0.01 eV of smearing. The DFT code's cutoffs are the middle of a smooth edge, and its single points have its search for lower electronic states. Its runs with the adsorbate are spin-polarised, with a free moment.", "slab": "The slab was cut from the bulk crystal, with 4 atomic layers. The lowest 2 are held at the bulk's places. Its cell has 64 Mo, and one adsorbate on one side, which is 0.89 per nm².", "search": "The learned potential PET-MAD with D3 and another learned potential proposed poses from 240 starts and 48 further moves. DFT took a few steps in 9 trials, and went on to relax 5. The search was for the whole molecule, and didn't look for its reactions, whose products may lie much lower. Starts were put in contact, so a barrier may lie between the gas and a structure here.", "known_errors": "Against 16 measured energies of NH₃ and small organic molecules on Cu, Ag, Au and Pt, r²SCAN+rVV10 failed our check. It missed them by 0.22 eV on average (31% of their mean), always binding too strongly, and changes between like cases by 0.22 eV (42%). The other methods' errors in the energies were 11% in rev-vdW-DF2, 34% in vdW-DF2 and 55% in RPBE (4 cases). None of those adsorbates had Cl or W. Against the RPA on its own structures, on Cu, Ru, Mo and TiN, r²SCAN+rVV10 bound molecules more strongly by 0.42 eV on average (44%, in 38 cases), and atoms and radicals by 0.45 eV (12%, in 17). rev-vdW-DF2 did so by 21% and 13%. In 70 random cases, two searches that were at least as thorough as this one differed by over 0.05 eV in five (by up to 1.2 eV, or about 50%), and in a sixth only one of them found a minimum with the molecule whole. So a lower structure is missed in a few per cent or more. In 25 cases, 1.3 to 2 times the area moved the energy by 0.02 eV on average (1%), and 0.19 at most. On ten metallic faces two more held layers moved CO's and O's energies by 0.06 eV on average (2%), and by 0.13 at most.", "adsorption_energy_eV": {"r²SCAN+rVV10": -4.27, "rev-vdW-DF2": -3.54, "vdW-DF2": -2.94}, "agreement": "The 3 functionals agree on the sign. They span 1.33 eV, or 31% of r²SCAN+rVV10's value.", "lower_product_from_another_start": {"about": "So in r²SCAN+rVV10 the whole adsorbate is at best metastable. The barrier to this wasn't calculated and may be high, and other products may lie lower.", "spin": "Unlike the main structure, this one was calculated without spin, and wasn't tested for a magnetic state.", "binding": "It is split into Cl2W (bonded to the surface's Mo) and 4 × Cl (bonded to the surface's Mo). Within the adsorbate 4 W–Cl bonds opened.", "energy_from_the_same_zero_eV": {"r²SCAN+rVV10": -10.02, "rev-vdW-DF2": -9.1, "vdW-DF2": -7.5}}, "log10_of_the_desorption_rate_per_s": {"about": "Only an estimate, which takes the binding energy for the barrier. Its prefactor of 1e16 per second is assumed, and could be off by two or three powers of ten. Each 0.1 eV of error in the energy is about another, and r²SCAN+rVV10 mostly binds too strongly, so the true rate is probably higher, and may lie outside the range. A reaction may come first.", "150 °C": {"r²SCAN+rVV10": -35, "range_over_the_functionals": [-35, -19]}, "300 °C": {"r²SCAN+rVV10": -22, "range_over_the_functionals": [-22, -10]}}, "in_r²SCAN+rVV10": {"geometry": {"about": "A bond here is a distance within 0.4 Å of the sum of two covalent radii, or 0.3 Å with H.", "binding": "1 of its Cl is bonded to 1 Mo of the surface; 2 of its Cl are each bonded to 3 Mo of the surface.", "bonds_to_the_surface": {"adsorbate Cl (which had bonds to 1 W) to surface Mo": {"ang": [2.5, 2.55, 2.55, 2.62, 2.62, 2.69, 2.69], "bond_index_ICOBI": [0.35, 0.26, 0.26, 0.24, 0.24, 0.17, 0.17]}}, "height_of_its_lowest_Cl_over_the_outermost_Mo_ang": 2.01, "its_most_changed_bonds_free_and_adsorbed_ang": {"W–Cl": [[2.291, 2.642], [2.291, 2.64], [2.291, 2.442], [2.291, 2.262]]}, "largest_move_in_the_slab_but_for_H_ang": {"Mo": 0.09}, "shortest_distance_to_its_periodic_images_ang": 7.99}, "parts_of_the_energy_eV": {"straining_the_slab": 0.13, "straining_the_adsorbate": 1.52, "joining_the_two_in_those_shapes": -5.92}, "rVV10's_term_within_the_whole_eV": -0.7, "bader_charges_e": {"net_on_the_adsorbate's_atoms": -1.49, "at_its_closest_bonds_before_and_after": {"adsorbate Cl (which had bonds to 1 W)": [-0.42, -0.61], "surface Mo": [-0.07, 0.17]}}, "dipole_of_the_free_adsorbate_debye": 0.0, "work_function_clean_and_covered_eV": [4.74, 5.42], "d_band_centre_of_the_clean_site_from_the_fermi_level_eV": {"Mo": -0.22}, "moments_muB": {"free_adsorbate": 0.0, "clean_slab": 0.0, "slab_with_the_adsorbate": 1.93, "of_which_on_the_adsorbate_by_hirshfeld": 1.97}, "structure": {"about": "In Å, from the slab's nearest atom, with z along the outward normal.", "cell_ang": [[10.891, 0.0, 0.0], [-3.63, 10.268, 0.0], [0.0, 0.0, 28.0]], "adsorbate": ["W -1.34 -1.89 3.79", "Cl -0.31 -3.47 1.93", "Cl -2.34 -0.37 5.12", "Cl -2.64 -3.73 4.16", "Cl -3.16 -1.45 1.93", "Cl 0.44 -2.34 5.12", "Cl -0.15 -0.21 2.49"], "nearest_atoms_of_the_slab": ["Mo 0.00 0.00 0.00", "Mo -2.77 0.03 -0.10", "Mo 0.95 -2.60 -0.10", "Mo -1.83 -2.58 -0.02", "Mo -0.90 -5.16 -0.08", "Mo -4.56 -2.57 -0.08", "Mo 1.86 -5.18 -0.09", "Mo -5.51 0.03 -0.09", "Mo 2.72 0.00 -0.09", "Mo -0.91 2.57 -0.09"]}}, "as_the_other_functionals_relaxed_it": {"rev-vdW-DF2": {"lattice_longer_by_percent": 0.1, "bond_from_its_Cl_to_Mo_ang": 2.48}, "vdW-DF2": {"lattice_longer_by_percent": 2.7, "binding": "1 of its Cl is bonded to 1 Mo of the surface; 2 of its Cl are each bonded to 2 Mo of the surface.", "bond_from_its_Cl_to_Mo_ang": 2.57}}, "orbital_levels_from_the_vacuum_eV": {"about": "An empty level within 1.2 eV of the vacuum is left out.", "r²SCAN+rVV10": {"free_adsorbate": {"highest_filled": -8.13, "lowest_empty": -5.73}}}, "runs_below": "They are those on the slab with its adsorbate, and any that ran out of memory. The references' had like inputs, and are left out with their warnings. The first steps were stopped after six on purpose, which the DFT code can call a failure.", "run_times": ["relaxations with a learned potential, and not DFT (71 atoms): 47 s on one shared H100.", "search for poses with the learned potential PET-MAD-S 1.6.0 and D3 (71 atoms): 790 s on 16 vCPUs (AMD EPYC).", "r²SCAN+rVV10 first steps from several poses in the DFT code, 3 runs (71 atoms): 559 to 2,172 s each on 8 vCPUs (AMD EPYC).", "r²SCAN+rVV10 relaxation, 4 runs (71 atoms): 451 to 5,491 s each on 8 vCPUs (AMD EPYC, Intel Xeon).", "r²SCAN+rVV10 single point (71 atoms): 1,303 s on 16 vCPUs (AMD EPYC).", "r²SCAN+rVV10 relaxation (71 atoms): 589 s on 16 vCPUs (AMD EPYC).", "run in the DFT code that needed more memory: 1,096 s on 16 vCPUs (AMD EPYC).", "r²SCAN+rVV10 single point (71 atoms): 3,885 s on 32 vCPUs (Intel Xeon).", "r²SCAN+rVV10 single point (71 atoms): 516 s on 8 vCPUs (AMD EPYC).", "run in the DFT code that needed more memory: 310 s on 8 vCPUs (AMD EPYC).", "rev-vdW-DF2 relaxation (71 atoms): 454 s on 16 vCPUs (AMD EPYC).", "rev-vdW-DF2 single point (71 atoms): 242 s on 16 vCPUs (AMD EPYC).", "vdW-DF2 relaxation (71 atoms): 992 s on 16 vCPUs (AMD EPYC).", "vdW-DF2 single point, 2 runs (71 atoms): 52 to 328 s each on 16 vCPUs (AMD EPYC).", "rev-vdW-DF2 relaxation (71 atoms): 580 s on 8 vCPUs (Intel Xeon).", "rev-vdW-DF2 single point (71 atoms): 185 s on 8 vCPUs (Intel Xeon).", "vdW-DF2 relaxation (71 atoms): 2,556 s on 8 vCPUs (Intel Xeon)."]}